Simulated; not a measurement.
{"formula": "Pu2NCl3", "space_group": "Iba2", "property": "orbital make-up of the electronic states", "method": {"name": "r²SCAN+U (U = 1 eV on Pu), with Löwdin's projections of the states", "program": "dft", "known_error": "We haven't tested it with a U on an f shell, and without a U another choice of orbitals often changes a share by 10 to 60% of itself, and typically moves a centre by 0.1 eV, or by 0.3 for an early metal's d and 0.7 for a metal's p."}, "notes": ["The DFT code projects the states on free atoms' orbitals, made orthogonal by Löwdin's method, and our own script averages over energy, so counts and shares are approximate.", "A shell's centre is the mean energy of the middle 80% of its filled states, over all its element's atoms, and its marks are the means around their 10% and 90% points. Its count includes its share of the bonds, so a formally empty shell has one too.", "What a shell has below the lowest energy that is counted, as in the 2s bands of N, O and F, is left out, so its count can be short.", "Energies are from the valence-band top, and states are counted down to −12 eV. A shell may have gaps between its marks, so its centre is a mean and needn't be a level. Weight in a distant band can pull a mark far out, and the centre too.", "The U lowers the filled states of the shell that it acts on and raises the empty ones, so these figures depend on its size.", "In reality the 5f states of Pu are much changed by spin–orbit coupling and by correlation, which are left out, so their figures are only a rough guide.", "The shares of the highest filled and the lowest empty state are means over any states that are degenerate with them. Those within 0.3 eV can differ, since a flatter band nearby can outweigh that state.", "The rest of the states lies in shells that aren't named, such as most elements' outer s, or in no orbital, as between the atoms. Most metals' empty p shells aren't projected on, so their neighbours' counts and shares take in part of that weight.", "The d shell of Pu is wide enough to take in part of the neighbours' states, so its weight in the filled states can be too high.", "The remaining notes are on the crystal's structure and ground state.", "With spin–orbit coupling a gap in r²SCAN+U is usually too narrow, so it needn't be nearer the real one than the gap without.", "r²SCAN+U can choose the wrong magnetic order, or give one to a crystal that really has none."], "caution": "The crystal's structure or ground state is in some doubt; see the notes after the results.", "structure": {"cell": {"a": 6.77, "b": 13.632, "c": 6.132}, "sites": [["Pu", "8c", 0.1763, 0.0927, 0], ["N", "4a", 0, 0, 0.2341], ["Cl", "4b", 0, 0.5, 0.2337], ["Cl", "8c", 0.1645, 0.2062, 0.4114]], "relaxed_in": "r²SCAN+U (U = 1 eV on Pu)", "starting_structure": "a guess, made by putting other elements into another crystal's structure, and relaxing or resizing it with learned potentials"}, "values": {"filled_shells": {"Pu 6d": {"electrons_per_atom": 1.3, "centre_eV": -3.5, "lower_mark_eV": -5.2, "upper_mark_eV": -1.1}, "Pu 5f": {"electrons_per_atom": 5.2, "centre_eV": -0.81, "lower_mark_eV": -2.4, "upper_mark_eV": -0.2}, "N 2p": {"electrons_per_atom": 3.9, "centre_eV": -2.21, "lower_mark_eV": -3.3, "upper_mark_eV": -1.0}, "Cl 3p": {"electrons_per_atom": 5.3, "centre_eV": -4.07, "lower_mark_eV": -5.2, "upper_mark_eV": -2.8}}, "shares_within_0.3_eV_of_the_valence_band_top_percent": {"Pu 5f": 86, "N 2p": 6, "Pu 6d": 4, "Cl 3p": 3, "the rest": 1}, "shares_within_0.3_eV_of_the_conduction_band_bottom_percent": {"Pu 5f": 93, "Pu 6d": 4, "Cl 3p": 2, "N 2p": 1, "the rest": 1}, "shares_of_the_highest_filled_state_percent": {"Pu 5f": 69, "N 2p": 14, "Pu 6d": 9, "Cl 3p": 6, "the rest": 2}, "shares_of_the_lowest_empty_state_percent": {"Pu 5f": 92, "Pu 6d": 5, "Cl 3p": 1, "N 2p": 1, "the rest": 1}}, "ground_state": {"method": "r²SCAN+U", "program": "dft", "energy_above_hull_meV_per_atom": 0, "magnetic_order": "antiferromagnetic"}, "notes_on_the_results": {"notes": ["The remaining notes are on the crystal's structure and ground state.", "The crystal's relaxation began in space group Ibam with 12 atoms in the primitive cell, and didn't keep that symmetry.", "The ground state's moments on plutonium are the spins alone, without the orbital moments that spin–orbit coupling brings. The real moments on plutonium, and their order, may be quite different, or they may vanish.", "Against the structure on which the magnetic orders were first compared, the lowest one's relaxation shifts atoms by up to 0.08 Å.", "The electrons with a U may settle in several states, and this is the lowest that a search found in this cell. An order of f orbitals can distort a crystal far more here than it really does.", "The ground state's band edges weren't searched for again with spin–orbit coupling, so its gap with that may be too wide."]}, "run_times": {"this_property": ["r²SCAN+U single point with density of states (48 atoms, 3×3×3 k-mesh, 168-point k-mesh for the density of states, spin-polarised): 58 min on 16 vCPUs (Intel Xeon)."]}}